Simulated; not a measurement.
{"formula": "Sr2IrCuN", "space_group": "P4/mmm", "property": "Bader charges", "method": {"name": "r²SCAN, with Bader's analysis of the density", "program": "our DFT code", "known_error": "In our tests on over 100 crystals, our DFT code's and VASP's mean charges of an element differed by 0.01 e in the median, and by about 0.3 e at most, in perchlorates, where our DFT code's match a calculation with all the electrons."}, "notes": ["A Bader charge is not an oxidation state: in a salt it's usually smaller, and in an alloy it also counts how the atoms share the space.", "Our own script averages the atoms' charges, and gives any maximum of the density on a bond between two like atoms of a non-metal or metalloid to those atoms.", "Electrons between the atoms, as in an electride, count as an atom's unless the density has a maximum there.", "The values leave out spin–orbit coupling."], "structure": {"cell": {"a": 5.373, "c": 3.759}, "sites": [["Sr", "2e", 0, 0.5, 0.5], ["Ir", "1a", 0, 0, 0], ["Cu", "1c", 0.5, 0.5, 0], ["N", "1b", 0, 0, 0.5]], "relaxed_in": "r²SCAN", "starting_structure": "a calculated one from the Alexandria database"}, "values": {"mean_charges_e": {"Sr": 1.36, "Ir": -0.44, "Cu": -0.94, "N": -1.34}, "mean_basin_volumes_Å3": {"Sr": 19.0, "Ir": 28.4, "Cu": 29.9, "N": 12.2}}, "ground_state": {"method": "r²SCAN", "program": "our DFT code", "energy_above_hull_meV_per_atom": 47, "magnetic_order": "none"}, "run_times": {"this_property": ["Our DFT code, r²SCAN single point with Bader charges (5 atoms, 784 k-points): 13 s on 4 vCPUs (AMD EPYC)."]}}